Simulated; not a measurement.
{"material": "TaMo2B2", "space_group": "P4/mbm (127)", "method": "Plane-wave PAW DFT in our DFT code, on a perfect, fully ordered crystal, which may really be disordered, or stable only at another pressure or temperature. The main method, r²SCAN, relaxed it at 0 K within its space group, and searched its primitive cell for a lower electronic or magnetic state. Its Fermi surface is in r²SCAN, PBEsol, LAK (the meta-GGA of Lebeda, Aschebrock and Kümmel), HSE06 and r²SCAN with spin–orbit coupling, all from that structure and any moments, with no further search. Spin–orbit coupling is left out unless it's named. The interpolated bands were cut into sheets at a row of energies, for a thermal mean at 295 K, and Chambers's formula was summed over the electrons' semiclassical orbits on them, without magnetic breakdown. Except in any section on phonons, the scattering isn't calculated. Every state is assumed to have either the same mean free path λ or the same relaxation time, whose size then cancels from the weak-field Hall coefficient. In LAK and r²SCAN with spin–orbit coupling the sheets are the program's coarser ones, since the run with the usual ones failed. The Hall tensors for assumed scattering in LAK and r²SCAN with spin–orbit coupling, at 295 K, and any bands' parts of them, come instead from further runs, in which our own code summed the weak-field limit of Chambers's formula over the sheets' triangles, with no orbits. Those sheets were cut at the usual accuracy, though in LAK and r²SCAN with spin–orbit coupling without the program's optional refinement.", "definitions": "The Hall tensor R is that of E = (R B) × J, and is negative for electrons. Its mean is a third of its trace. The Hall density is 1/|eR|, from that mean, and counts the carriers only for a single round pocket. ρλ is the resistivity times an equal path, and its mean is that of the mean conductivity. The Hall mobility is the size of the mean R over the mean resistivity, so in an anisotropic metal it mixes directions. It's left out where the anisotropy is extreme, or puts it above the mobility for every choice of axes. The ballistic conductance is per area of the named plane. x lies along a, y in the plane of a and b, and z at right angles to both.", "tests": "Our tests, as shares of a Hall tensor's largest component (or of 0.5e-10 m³/C, if that is more), for assumed scattering: in the main method, finer meshes and sheets moved about 4,000 metals' tensors at 0 K by a median 0.3%, about one in 100 by over 10%, and the worst by 56%. Our own sum over the triangles stands in for the orbits where the usual sheets failed, where ρλ differs over tenfold between directions, or where the tensors at 0 and 295 K lie very far apart. In PBEsol, VASP with BoltzTraP2 repeated 131 cells of up to 8 atoms within a median 2.5% for equal paths and 5% for equal times, though a tenth were over about 20% off, and the worst 73%. The finer settings moved the mean transverse magnetoresistance at 100 T nm by a median 0.3% of itself and up to 20%, where it's over 0.001%. HSE06's k-mesh is twice as coarse as the others', and neither it nor the phonons' meshes were tested.", "lab_check": "Our Hall coefficients missed their lab check, which was fixed beforehand for equal paths. In 15 nonmagnetic compounds at room temperature, two of them silicides and none an aluminide, the main method's differed from the measured ones by a median 59%, with one sign wrong, and 5 of 14 elements' signs were wrong too. For equal times the compounds' differed by 57%, with no sign wrong. With the phonons' own scattering they differed by 39%, with no sign wrong, in the 14 that gave a value. Most of the measurements are of films or were read off figures, and three doubtful ones were left out. Other studies of three of our worst misses, which we looked for only afterwards, differ from those used by up to tenfold and lie nearer to ours, so these figures may overstate our errors up to twofold.", "doubts": ["Some of these results are doubtful; see the notes after them."], "with_the_phonons'_scattering": "Its phonons weren't calculated, so its stability is unchecked too.", "Hall_coefficient_at_295_K_for_assumed_scattering_1e-10_m3_C": {"r²SCAN": {"equal_mean_free_paths": {"field along a": -1.89, "field along c": -2.12, "mean": -1.97}, "equal_relaxation_times": {"field along a": -2.76, "field along c": -3.84, "mean": -3.12}}, "PBEsol": {"equal_mean_free_paths": {"field along a": -1.76, "field along c": -1.91, "mean": -1.81}, "equal_relaxation_times": {"field along a": -2.57, "field along c": -3.6, "mean": -2.91}}, "LAK": {"equal_mean_free_paths": {"field along a": -1.94, "field along c": -2.18, "mean": -2.02}, "equal_relaxation_times": {"field along a": -2.88, "field along c": -4.02, "mean": -3.26}}, "HSE06": {"equal_mean_free_paths": {"field along a": -1.91, "field along c": -2.64, "mean": -2.15}, "equal_relaxation_times": {"field along a": -2.93, "field along c": -4.23, "mean": -3.36}}, "r²SCAN with spin–orbit coupling": {"equal_mean_free_paths": {"field along a": -2.53, "field along c": -1.8, "mean": -2.29}, "equal_relaxation_times": {"field along a": -4.17, "field along c": -4.33, "mean": -4.22}}}, "its_mean_for_equal_paths": {"sign": "All 5 methods with a value have it negative, though they share that assumption.", "range_across_methods_1e-10_m3_C": 0.48, "as_percent_of_their_mean_size": 23.0}, "from_that_mean": {"r²SCAN": {"sign": "as of electrons", "Hall_density_1e22_per_cm3": 3.17, "Hall_density_per_atom": 0.373, "Hall_mobility_for_each_nm_of_path_cm2_V_s": 1.93}, "PBEsol": {"sign": "as of electrons", "Hall_density_1e22_per_cm3": 3.45, "Hall_density_per_atom": 0.407, "Hall_mobility_for_each_nm_of_path_cm2_V_s": 1.8}, "LAK": {"sign": "as of electrons", "Hall_density_1e22_per_cm3": 3.09, "Hall_density_per_atom": 0.363, "Hall_mobility_for_each_nm_of_path_cm2_V_s": 1.94}, "HSE06": {"sign": "as of electrons", "Hall_density_1e22_per_cm3": 2.9, "Hall_density_per_atom": 0.341, "Hall_mobility_for_each_nm_of_path_cm2_V_s": 2.02}, "r²SCAN with spin–orbit coupling": {"sign": "as of electrons", "Hall_density_1e22_per_cm3": 2.73, "Hall_density_per_atom": 0.321, "Hall_mobility_for_each_nm_of_path_cm2_V_s": 1.92}}, "by_band_in_r²SCAN_for_equal_paths": {"about": "The bands near the Fermi level, upwards in energy, but for those with next to no part. Two that a screw axis sticks together on a face of the zone count as one.", "bands": [{"percent_of_the_conductivity": 90.1, "part_of_the_mean_Hall_coefficient_1e-10_m3_C": -0.886}, {"percent_of_the_conductivity": 9.9, "part_of_the_mean_Hall_coefficient_1e-10_m3_C": -1.08}]}, "magnetoresistance": {"about": "The rise of the resistivity in a field, in % and to no finer than 0.001, for equal paths. It depends only on the field times the path. A mean is over fields and currents along x, y and z. These values have no lab check.", "transverse_mean": {"r²SCAN": {"100 T nm": 1.6, "1000 T nm": 30.0}, "PBEsol": {"100 T nm": 1.8, "1000 T nm": 33.0}, "LAK": {"100 T nm": 1.5, "1000 T nm": 29.0}, "HSE06": {"100 T nm": 1.4, "1000 T nm": 28.0}, "r²SCAN with spin–orbit coupling": {"100 T nm": 1.7, "1000 T nm": 34.0}}, "longitudinal_mean": {"r²SCAN": {"100 T nm": 0.8, "1000 T nm": 14.0}, "PBEsol": {"100 T nm": 0.88, "1000 T nm": 15.0}, "LAK": {"100 T nm": 0.7, "1000 T nm": 13.0}, "HSE06": {"100 T nm": 0.61, "1000 T nm": 12.0}, "r²SCAN with spin–orbit coupling": {"100 T nm": 0.47, "1000 T nm": 9.2}}, "in_r²SCAN_at_100_T_nm": {"field along x": {"current along x": 0.91, "current along y": 1.8, "current along z": 1.7}, "field along y": {"current along x": 1.8, "current along y": 0.91, "current along z": 1.7}, "field along z": {"current along x": 1.4, "current along y": 1.4, "current along z": 0.58}}}, "Fermi_surface": {"r²SCAN": {"rho_lambda_1e-16_ohm_m2": {"along a": 10.0, "along c": 10.7, "mean": 10.2}, "mean_speed_1e5_m_s": 5.38, "ballistic_conductance_1e15_S_m2": {"(001)": 0.698, "(100)": 0.747, "(110)": 0.711, "(101)": 0.717, "(111)": 0.728}}, "PBEsol": {"rho_lambda_1e-16_ohm_m2": {"along a": 9.64, "along c": 10.9, "mean": 10.0}, "mean_speed_1e5_m_s": 5.08, "ballistic_conductance_1e15_S_m2": {"(001)": 0.7, "(100)": 0.772, "(110)": 0.733, "(101)": 0.718, "(111)": 0.734}}, "LAK": {"rho_lambda_1e-16_ohm_m2": {"along a": 10.4, "along c": 10.5, "mean": 10.4}, "mean_speed_1e5_m_s": 5.43, "ballistic_conductance_1e15_S_m2": {"(001)": 0.695, "(100)": 0.723, "(110)": 0.691, "(101)": 0.713, "(111)": 0.721}}, "HSE06": {"rho_lambda_1e-16_ohm_m2": {"along a": 10.8, "along c": 10.3, "mean": 10.6}, "mean_speed_1e5_m_s": 6.17, "ballistic_conductance_1e15_S_m2": {"(001)": 0.693, "(100)": 0.698, "(110)": 0.665, "(101)": 0.71, "(111)": 0.714}}, "r²SCAN with spin–orbit coupling": {"rho_lambda_1e-16_ohm_m2": {"along a": 11.0, "along c": 14.2, "mean": 11.9}, "mean_speed_1e5_m_s": 5.3, "ballistic_conductance_1e15_S_m2": {"(001)": 0.55, "(100)": 0.668, "(110)": 0.628, "(101)": 0.583, "(111)": 0.601}}}, "at_0_K": {"Hall_coefficient_1e-10_m3_C": {"r²SCAN": {"equal_mean_free_paths": {"field along a": -1.11, "field along c": -1.66, "mean": -1.3}, "equal_relaxation_times": {"field along a": -2.66, "field along c": -3.9, "mean": -3.08}}}, "largest_change_of_a_component_with_finer_meshes_and_sheets_in_r²SCAN": {"equal_mean_free_paths": {"1e-10_m3_C": 0.004, "percent_of_the_largest_component": 0.2}, "equal_relaxation_times": {"1e-10_m3_C": 0.003, "percent_of_the_largest_component": 0.1}}}, "copper_calculated_likewise": {"Hall_coefficient_at_295_K_1e-10_m3_C": {"with_the_phonons'_scattering": {"r²SCAN": -0.399, "PBEsol": -0.389, "RPBE": -0.477}, "equal_mean_free_paths": {"r²SCAN": -0.357, "PBEsol": -0.358, "LAK": -0.35, "HSE06": -0.375}, "equal_relaxation_times": {"r²SCAN": -0.452, "PBEsol": -0.453, "LAK": -0.444, "HSE06": -0.472}}, "transverse_magnetoresistance_at_100_T_nm_percent": {"r²SCAN": 0.027, "PBEsol": 0.027, "LAK": 0.027, "HSE06": 0.028}}, "structure_in_r²SCAN": {"conventional_cell": {"lengths_A": [6.0914, 6.0914, 3.1723], "angles_deg": [90.0, 90.0, 90.0]}, "primitive_vectors_A": [[6.0914, 0.0, 0.0], [0.0, 6.0914, 0.0], [0.0, 0.0, 3.1723]], "fractional_sites": [["Ta", 0.0, 0.0, 0.0], ["Ta", 0.5, 0.5, 0.0], ["Mo", 0.1743, 0.6743, 0.5], ["Mo", 0.8257, 0.3257, 0.5], ["Mo", 0.3257, 0.1743, 0.5], ["Mo", 0.6743, 0.8257, 0.5], ["B", 0.3896, 0.8896, 0.0], ["B", 0.6104, 0.1104, 0.0], ["B", 0.1104, 0.3896, 0.0], ["B", 0.8896, 0.6104, 0.0]]}, "notes_on_the_results": {"doubts": ["In HSE06 the program warned of a possible lower state, with a gap or unpaired spins, though true metals can get that warning too. None was searched for."]}, "run_times": ["r²SCAN relaxation of the crystal, with a search for lower electronic states, in our DFT code (10 atoms): 147 s on 32 vCPUs (Intel Xeon).", "r²SCAN Fermi sheets at 295 K, with their orbits in a magnetic field, in our DFT code (10 atoms): 337 s on 16 vCPUs (Intel Xeon).", "r²SCAN Fermi sheets at 0 K, with their orbits in a magnetic field, in our DFT code, 2 runs (10 atoms): 19 to 85 s each on 16 vCPUs (AMD EPYC, Intel Xeon).", "PBEsol Fermi sheets at 295 K, with their orbits in a magnetic field, in our DFT code (10 atoms): 376 s on 16 vCPUs (AMD EPYC 9755).", "LAK Fermi sheets at 295 K, with their orbits in a magnetic field, in our DFT code, in which at least one calculation stopped for want of memory: 162 s on 16 vCPUs (Intel Xeon).", "LAK Fermi sheets at 295 K, with their orbits in a magnetic field, in our DFT code (10 atoms): 26 s on 16 vCPUs (AMD EPYC).", "HSE06 Fermi sheets at 295 K, with their orbits in a magnetic field, in our DFT code (10 atoms): 447 s on 16 vCPUs (Intel Xeon).", "r²SCAN with spin–orbit coupling Fermi sheets at 295 K, with their orbits in a magnetic field, in our DFT code, in which at least one calculation stopped for want of memory: 178 s on 16 vCPUs (Intel Xeon).", "r²SCAN with spin–orbit coupling Fermi sheets at 295 K, with their orbits in a magnetic field, in our DFT code (10 atoms): 43 s on 16 vCPUs (AMD EPYC).", "LAK Fermi sheets at 295 K, for the sum over their triangles, in our DFT code (10 atoms): 30 s on 16 vCPUs (Intel Xeon).", "r²SCAN with spin–orbit coupling Fermi sheets at 295 K, for the sum over their triangles, in our DFT code (10 atoms): 48 s on 16 vCPUs (AMD EPYC)."]}